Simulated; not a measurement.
{"formula": "KCdRhF6", "space_group": "Imma", "property": "relaxed structure and formation energy", "method": {"name": "r²SCAN", "program": "dft", "known_error": "On oxides and halides in our tests, it missed measured formation enthalpies by 0.07 eV per atom and volumes by 1% on average. Its competing phases and elements may have used any of our builds. Put on one zero, their energies agreed within 0.13 meV per atom in nine of ten, but about one magnetic run in fifty ended in another state."}, "notes": ["A learned potential took the relaxation's first steps, and DFT finished it. No distortion of lower symmetry was looked for, except any that an order of spins or orbitals brings, so the crystal may be unstable against one.", "The hull is built from a list of measured and predicted phases of these elements, in the same method. Most of those were relaxed by a learned potential and then loosely by DFT, which in a few left the potential's cell as it was.", "In our tests the cohesive energies of 22 transition metals missed by 0.4 eV per atom on average, and a compound carries its elements' errors in proportion.", "A label such as F1 counts that element's sites, in the structure's order.", "The formation energy is relative to bcc K, hcp Cd, fcc Rh and F₂ molecules.", "Our list of phases has no other structure of this formula, so none was compared.", "In our tests on compounds of Rh, Ir, Pd, Pt or Au with oxygen or a halogen, the gap in r²SCAN was typically 30 to 50% narrower than HSE06's, which may itself be too wide."], "structure": {"cell": {"a": 7.461, "b": 7.525, "c": 10.837}, "sites": [["K", "4e", 0, 0.25, 0.602], ["Cd", "4c", 0.25, 0.25, 0.25], ["Rh", "4a", 0, 0, 0], ["F", "4e", 0, 0.25, 0.3531], ["F", "4e", 0, 0.25, 0.9429], ["F", "16j", 0.1933, 0.023, 0.1233]], "relaxed_in": "r²SCAN", "before_relaxation": {"source": "a calculated one from the Alexandria database", "space_group": "Imma", "cell": {"a": 7.589, "b": 7.624, "c": 11.016}, "sites": [["K", "4e", 0, 0.25, 0.6018], ["Cd", "4c", 0.25, 0.25, 0.25], ["Rh", "4a", 0, 0, 0], ["F", "4e", 0, 0.25, 0.3527], ["F", "4e", 0, 0.25, 0.9423], ["F", "16j", 0.1939, 0.022, 0.1231]]}}, "values": {"formation_energy_eV_per_atom": -2.289, "energy_above_hull_meV_per_atom": 60, "cohesive_energy_eV_per_atom": 3.69, "band_gap_eV": 1.61, "gap_is_direct": true, "least_direct_gap_eV": 1.61, "density_g_per_cm3": 4.02, "volume_Å3_per_atom": 16.9, "magnetic_order": "none", "dimensions_of_bonding": 3, "is_polar": false, "nearest_neighbours_Å": {"Rh–F": 1.97, "Cd–F": 2.17, "K–F": 2.7}, "neighbours": {"K": "5 F (1 at 2.70 and 4 at 3.08 Å) [KF₅ square pyramid; 9 more F at 3.69 to 3.79 Å]", "Cd": "6 F (2 at 2.17 and 4 at 2.23 Å) [CdF₆ octahedron, angles 80 to 100°]", "Rh": "6 F (4 at 1.97 and 2 at 1.98 Å) [RhF₆ octahedron, angles 83 to 97°]", "F1": "2 Cd at 2.17 Å (118° apart) and 1 K at 2.70 Å", "F2": "2 Rh at 1.98 Å (144° apart)", "F3": "1 Rh at 1.97 Å, 1 Cd at 2.23 Å (Rh–F–Cd 128°) and 1 K at 3.08 Å"}, "shortest_distances_of_other_pairs_Å": {"Cd–Cd": 3.73, "Rh–Rh": 3.76, "Cd–Rh": 3.79}, "lowest_mixture_of_other_formulas": [{"formula": "K5Rh3F14", "space_group": "P4/mnc", "share_of_atoms": 0.489, "formation_energy_eV_per_atom": -2.445, "structure_is_by_analogy": true}, {"formula": "CdF2", "space_group": "Fm-3m", "share_of_atoms": 0.333, "formation_energy_eV_per_atom": -2.495, "structure_is_from": "the Materials Project"}, {"formula": "RhF3", "space_group": "R-3c", "share_of_atoms": 0.178, "formation_energy_eV_per_atom": -1.811, "structure_is_from": "the Materials Project"}], "energy_above_that_mixture_meV_per_atom": 60}, "notes_on_the_results": {"notes": ["Through its 6 F, Cd shares corners with 2 Cd (Cd–F–Cd 118°) and 4 Rh. Through its 6 F, Rh shares corners with 4 Cd and 2 Rh (Rh–F–Rh 144°). That count leaves out K.", "No moments survive from a start with parallel spins.", "The band gap is direct, at Γ. The valence bands are as high at the zone-boundary point k = (0, 0, 1), to within 0.01 eV. Here k is in the reciprocal axes of the conventional cell."]}, "run_times": {"relaxation_and_ground_state": ["The learned potential PET-MAD, first guess at the structure, which DFT may not use (18 atoms): 9 s on 4 vCPUs (AMD EPYC).", "r²SCAN single point, 2 runs (18 atoms): 15 s (3×3×3 k-mesh, spin-polarised) and 15 s (5×5×5 k-mesh) on 4 vCPUs (Intel Xeon).", "r²SCAN relaxation (18 atoms, 3×3×3 k-mesh, 7 steps): 18 s on 4 vCPUs (Intel Xeon).", "r²SCAN single point with band energies (18 atoms, 3×3×3 k-mesh, bands at 64 k-points): 9 s on 16 vCPUs (Intel Xeon).", "r²SCAN single point with band energies (18 atoms, 3×3×3 k-mesh, bands at 17 k-points): 14 s on 4 vCPUs (Intel Xeon).", "Together these used 7.1 vCPU-minutes."]}}